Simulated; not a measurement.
{"formula": "LaCuOTe", "space_group": "P4/nmm", "property": "relaxed structure and ground state", "method": {"name": "optB88-vdW", "program": "VASP 6.6.1", "in_general": "The crystal is relaxed with density functional theory in VASP, a plane-wave PAW code, using optB88-vdW, a nonlocal van der Waals functional, with spin. DFT starts from a learned potential's guess (PET-MAD or PET-OMat) where that lies near the starting structure, and from the starting structure too where the guess goes far. A few collinear magnetic orders are tried wherever a moment survives, and the relaxation keeps the starting symmetry unless such an order lowers it. All this is at 0 K, for perfectly ordered crystals, without zero-point energy, spin–orbit coupling or a Hubbard U. VASP gives the energies, forces and stresses, and our own optimiser moves the atoms and the cell, with the stress corrected for the finite cutoff.", "caveats": ["Spin–orbit coupling, which is left out, may narrow this gap. In our tests on 257 tellurides, pooled over methods from PBE and r²SCAN to hybrids and G₀W₀, it took 0.2 eV off the gap in the median, and up to 0.6."]}, "values": {"volume_Å3_per_atom": 20.55, "density_g_per_cm3": 6.99, "formation_energy_eV_per_atom": -2.018, "band_gap_eV": 1.26, "least_direct_gap_eV": 1.26, "magnetic_order": "none"}, "structure": {"origin_choice": 2, "cell": {"a": 4.188, "c": 9.375}, "sites": [["La", "2c", 0.25, 0.25, 0.3736], ["Cu", "2a", 0.75, 0.25, 0], ["O", "2b", 0.75, 0.25, 0.5], ["Te", "2c", 0.25, 0.25, 0.8225]], "relaxed_in": "optB88-vdW", "starting_structure": "a calculated one from the Materials Project", "before_relaxation": {"space_group": "P4/nmm", "origin_choice": 2, "cell": {"a": 4.183, "c": 9.385}, "sites": [["La", "2c", 0.25, 0.25, 0.3737], ["Cu", "2a", 0.75, 0.25, 0], ["O", "2b", 0.75, 0.25, 0.5], ["Te", "2c", 0.25, 0.25, 0.8244]]}}, "notes_on_the_results": {"notes": ["Relaxed LaCuOTe: space group P4/nmm, 8 atoms in the primitive cell, 20.55 Å³ per atom, 6.99 g/cm³", "Neighbours: La has 4 O at 2.41 Å and 4 Te at 3.49 Å [LaO₄Te₄ square antiprism; 1 more Te at 4.21 Å]. Cu has 4 Te at 2.67 Å and 4 Cu at 2.96 Å [CuTe₄ tetrahedron, angles 103 to 113°]. O has 4 La at 2.41 Å. Te has 4 Cu at 2.67 Å and 4 La at 3.49 Å. The shortest La–La distance is 3.79 Å.", "Formation energy: −2.018 eV per atom, from double hcp La (space group P6_3/mmc), fcc Cu (space group Fm-3m), O₂ molecules and trigonal Te (space group P3_121).", "Magnetism: no moments survive from a start with parallel spins.", "Band gap (optB88-vdW): 1.26 eV, direct, at Γ. Spin–orbit coupling, which is left out, may narrow this gap. In our tests on 257 tellurides, pooled over methods from PBE and r²SCAN to hybrids and G₀W₀, it took 0.2 eV off the gap in the median, and up to 0.6."]}, "run_times": {"this_calculation": ["VASP, optB88-vdW single point, 2 runs (8 atoms): 53 s (128 k-points) and 58 s (32 k-points, spin-polarised, light settings) on 16 vCPUs.", "The learned potential PET-OMat, finite-difference Hessian to precondition DFT's relaxation (8 atoms): 9 s on 4 vCPUs (AMD EPYC).", "VASP, optB88-vdW relaxation (8 atoms, 32 k-points, 3 steps): 94 s on 16 vCPUs (AMD EPYC).", "VASP, optB88-vdW single point with band energies (8 atoms, 64 k-points, bands at 61 k-points): 1.8 min on 16 vCPUs (Intel Xeon).", "Together these used 84 vCPU-minutes."]}}